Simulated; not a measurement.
{"formula": "C20H18Cl4N8Pd2", "space_group": "P-1", "property": "relaxed structure and formation energy", "method": {"name": "r²SCAN+rVV10", "program": "dft", "known_error": "On molecular and organic crystals with hydrogen in our tests, none with a Hubbard U, it put 14 formation energies 0.1 eV per atom below their measured enthalpies, and made volumes 5% too small, on average. Its competing phases and elements may have used any of our builds. Put on one zero, their energies agreed within 0.13 meV per atom in nine of ten, but about one magnetic run in fifty ended in another state."}, "notes": ["The hull is built from a list of measured and predicted phases of these elements, in the same method. Most of those were relaxed by a learned potential and then loosely by DFT, which in a few left the potential's cell as it was.", "In our tests the cohesive energies of 22 transition metals missed by 0.4 eV per atom on average, and a compound carries its elements' errors in proportion.", "The formation energy leaves out zero-point energy, which matters with so much hydrogen.", "The cohesive energy is relative to free atoms, and not to free molecules.", "An organic compound can lie far above the hull and still keep, since its bonds change only over high barriers.", "The groups are judged by their atoms' distances, and leave out bonds to metals.", "A label such as C1 counts that element's sites, in the structure's order.", "The formation energy is relative to fcc Pd (ferromagnetic in r²SCAN+rVV10, unlike the real metal; the moments lower that metal by about 10 meV per Pd atom), graphite, N₂ molecules, H₂ molecules and Cl₂ molecules.", "Our list of phases has no other structure of this formula, so none was compared.", "In a crystal of molecules, the gap in r²SCAN+rVV10 was typically 35 to 45% narrower than by G₀W₀ in our tests."], "structure": {"cell": {"a": 7.392, "b": 8.209, "c": 10.216, "alpha": 97.99, "beta": 106.08, "gamma": 100.43}, "sites": [["Pd", "2i", 0.141, 0.0254, 0.2227], ["C", "2i", 0.1627, 0.6093, 0.7014], ["C", "2i", 0.1582, 0.4311, 0.2565], ["C", "2i", 0.2048, 0.8823, 0.7006], ["C", "2i", 0.2439, 0.4366, 0.0356], ["C", "2i", 0.2875, 0.744, 0.6828], ["C", "2i", 0.2905, 0.1776, 0.0057], ["C", "2i", 0.3065, 0.3261, 0.9536], ["C", "2i", 0.3339, 0.4625, 0.3848], ["C", "2i", 0.3431, 0.3704, 0.4902], ["C", "2i", 0.4908, 0.5924, 0.3958], ["N", "2i", 0.0155, 0.6681, 0.7301], ["N", "2i", 0.0392, 0.8353, 0.7284], ["N", "2i", 0.1936, 0.3548, 0.131], ["N", "2i", 0.2243, 0.1967, 0.1145], ["H", "2i", 0.1276, 0.5535, 0.2395], ["H", "2i", 0.1614, 0.4768, 0.6949], ["H", "2i", 0.223, 0.2693, 0.4852], ["H", "2i", 0.2348, 0.5668, 0.0374], ["H", "2i", 0.2542, 0.0114, 0.6937], ["H", "2i", 0.3231, 0.0593, 0.9719], ["H", "2i", 0.355, 0.348, 0.8663], ["H", "2i", 0.4201, 0.7441, 0.6585], ["H", "2i", 0.4812, 0.6685, 0.3164], ["Cl", "2i", 0.0582, 0.8367, 0.3542], ["Cl", "2i", 0.3298, 0.8615, 0.152]], "relaxed_in": "r²SCAN+rVV10", "before_relaxation": {"source": "a measured one from the Crystallography Open Database", "space_group": "P-1", "cell": {"a": 7.602, "b": 8.298, "c": 10.737, "alpha": 99.28, "beta": 104.33, "gamma": 102.18}, "sites": [["Pd", "2i", 0.1443, 0.0141, 0.2314], ["C", "2i", 0.1481, 0.625, 0.6956], ["C", "2i", 0.1715, 0.4219, 0.2692], ["C", "2i", 0.1936, 0.8932, 0.6956], ["C", "2i", 0.2504, 0.4204, 0.0526], ["C", "2i", 0.2727, 0.7582, 0.6807], ["C", "2i", 0.2885, 0.1632, 0.0206], ["C", "2i", 0.3029, 0.3072, 0.971], ["C", "2i", 0.3398, 0.4566, 0.3907], ["C", "2i", 0.3435, 0.3742, 0.4923], ["C", "2i", 0.4983, 0.5843, 0.3983], ["N", "2i", 0.003, 0.6794, 0.7195], ["N", "2i", 0.0326, 0.8476, 0.7195], ["N", "2i", 0.2092, 0.3441, 0.1473], ["N", "2i", 0.2301, 0.1848, 0.1274], ["H", "2i", 0.1505, 0.532, 0.2581], ["H", "2i", 0.161, 0.5153, 0.6902], ["H", "2i", 0.2388, 0.2894, 0.4878], ["H", "2i", 0.2444, 0.529, 0.0443], ["H", "2i", 0.248, 0.0019, 0.6895], ["H", "2i", 0.3157, 0.0651, 0.9845], ["H", "2i", 0.3407, 0.3241, 0.897], ["H", "2i", 0.3871, 0.7588, 0.6639], ["H", "2i", 0.4978, 0.6412, 0.3304], ["Cl", "2i", 0.0483, 0.8238, 0.3495], ["Cl", "2i", 0.3313, 0.8542, 0.1655]]}}, "values": {"formation_energy_eV_per_atom": -0.05, "energy_above_hull_meV_per_atom": 300, "cohesive_energy_eV_per_atom": 4.83, "band_gap_eV": 2.58, "gap_is_direct": false, "least_direct_gap_eV": 2.64, "density_g_per_cm3": 2.1, "volume_Å3_per_atom": 11.04, "magnetic_order": "none", "covalent_groups_of_non_metals_per_formula_unit": {"C20H18N8": 1}, "dimensions_of_bonding": 0, "is_polar": false, "nearest_neighbours_Å": {"C–H": 1.07, "C–N": 1.33, "C–C": 1.38, "Pd–N": 2.02, "Pd–Cl": 2.29}, "neighbours": {"Pd": "2 N at 2.02 Å (90° apart) and 2 Cl at 2.29 and 2.30 Å [PdN₂Cl₂ square]", "C1, C3, C4 and C6": "1 H at 1.08 Å, 1 N at 1.33 to 1.35 Å and 1 C at 1.38 to 1.40 Å (N–C–C 107 to 110°)", "C2": "1 H at 1.10 Å, 2 N at 1.44 and 1.46 Å and 1 C at 1.52 Å", "C5, C7, C9 and C10": "1 H at 1.07 to 1.09 Å and 2 C at 1.38 to 1.40 Å (C–C–C 105 to 121°)", "C8": "3 C (2 at 1.39 and 1 at 1.52 Å)", "N1 and N3": "2 C at 1.35 to 1.46 Å and 1 N at 1.35 Å", "N2 and N4": "1 C at 1.33 Å, 1 N at 1.35 Å (C–N–N 106 to 107°) and 1 Pd at 2.02 Å", "H1, H2, H3, H4, H5, H6, H7, H8 and H9": "1 C at 1.07 to 1.10 Å", "Cl1 and Cl2": "1 Pd at 2.29 to 2.30 Å"}, "lowest_mixture_of_other_formulas": [{"formula": "NH4Cl", "space_group": "P-43m", "share_of_atoms": 0.462, "formation_energy_eV_per_atom": -0.706, "structure_is_from": "the Materials Project"}, {"formula": "C", "share_of_atoms": 0.365}, {"formula": "C3H6N6", "space_group": "P2_1/c", "share_of_atoms": 0.096, "formation_energy_eV_per_atom": -0.23}, {"formula": "N2", "space_group": "P4_2/mnm", "share_of_atoms": 0.038, "formation_energy_eV_per_atom": -0.047, "structure_is_from": "the Materials Project"}, {"formula": "Pd", "share_of_atoms": 0.038}], "energy_above_that_mixture_meV_per_atom": 300}, "measured": ["Measured at 298 K: a = 7.602 Å, b = 8.298 Å, c = 10.737 Å, α = 99.28°, β = 104.33° and γ = 102.18° (Dehury et al., ACS Catalysis, 2016; COD 4513920). The relaxed volume is 8.2% smaller. In the measured cell, the relaxed fractional coordinates put every atom but H within 0.27 Å of its measured place, and every H within 0.44 Å. A measured place of H is often rough, above all where it was found with X-rays, which hardly see H and put it too near the atom that it is bonded to."], "notes_on_the_results": {"notes": ["DFT reaches this structure both by itself and after a learned potential has taken the relaxation's first steps. No distortion of lower symmetry was looked for, except any that an order of spins or orbitals brings, so the crystal may be unstable against one.", "Its volume ends 8% smaller than in the measured structure from which it began. The calculation leaves out thermal and zero-point expansion.", "The strongest bonds, judged by their lengths, form separate Pd₂C₂₀N₈H₁₈Cl₄ groups, and the shortest contact between those is H–Cl at 2.42 Å. Between atoms other than H it is C–Cl at 3.35 Å.", "No moments survive from a start with parallel spins.", "The band gap is indirect, from the zone-boundary point k = (0, 0, 0.5) to the zone-boundary point k = (0, 0.5, −0.5). The least direct gap lies at a point near k = (0.13, −0.36, 0.41). Here k is in the reciprocal axes of the conventional cell."]}, "run_times": {"relaxation_and_ground_state": ["The learned potential PET-MAD, first guess at the structure, which DFT may not use (52 atoms): 32 s on 4 vCPUs (AMD EPYC).", "r²SCAN+rVV10 single point, 2 runs (52 atoms, 18 k-points, spin-polarised): 12 to 14 s each on 16 vCPUs (AMD EPYC).", "r²SCAN+rVV10 relaxation, 6 runs (52 atoms): from 9 s (18 k-points, 2 steps) to 34 s (18 k-points, 15 steps) on 16 vCPUs (AMD EPYC), summing to 1.9 min.", "r²SCAN+rVV10 single point with band energies, 2 runs (52 atoms, 18 k-points): 17 s (bands at 51 k-points) and 19 s (bands at 86 k-points) on 16 vCPUs (AMD EPYC).", "Together these used 48 vCPU-minutes."]}}